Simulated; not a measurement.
{"material": "amorphous Zr₀.₉Y₀.₁O₁.₉₅ on Si", "family": "amorphous insulators on silicon, germanium and other cubic channels", "design": {"channel": "Si", "host": "Zr", "guest": "Y", "share": 0.1, "nitrogen": 0}, "what": "one cell of amorphous Zr₀.₉Y₀.₁O₁.₉₅", "formula": "Y4Zr31O68", "method": "Quenched from the melt with the learned potential PET-MAD, which also gave the vibrations, and relaxed with its cell in r²SCAN (our DFT code). The gap with vibrations is from one snapshot, so its difference from the gap at rest is noisy. A gap is at Γ. It passes over one filled level for every 20 anions, and up to as many empty ones that are spread over fewer than ten atoms. The optical permittivity is from r²SCAN in VASP.", "check_against_measurements": {"summary": "This method failed its check, against internal photoemission from one group on 12 channels and photoemission from seven groups on silicon. Between channels, a change in the insulator's conduction edge over the channel's valence edge was 0.68 eV off (root mean square), where 0.5 was allowed and predicting no change gives 0.70. A change of insulator was 0.69 eV off for electrons, against 0.64, and 0.87 for holes, against 0.92. Without silica, both were about twice as far off as predicting no change. Against internal photoemission, the conduction edges of insulators other than silica lay 0.5 eV too low on silicon, on average, and 0.5 eV too high on germanium. Barriers for holes were 0.7 eV too high on average, and Al₂O₃'s and HfO₂'s on silicon 0.9 to 2.3 eV too high. Nine of the alloy channels weren't compared, SiGe among them. The channel's gap, which the barrier for electrons subtracts, is unchecked, as are the density, the permittivity and the bonds.", "properties": {}}, "caveats": ["By our own rule, a cell is partly crystallised if its cations' strongest Bragg peak is over half a perfect crystal's. Glassy ones have 0.15 to 0.4 of it, and some lie between.", "The hybrid's gaps of these glasses can miss those of real films by about 2 eV either way. Silica's is 9.9 eV against a measured 8.9 (Afanas'ev and Stesmans, 2000)."], "quench_ps": 13.8, "partly_crystallised": false, "density_g_cm3": 5.316, "optical_permittivity_zz": 4.434, "gap_ev": {"r2scan": 4.055, "hse06": 5.115, "dielectric_dependent_pbe0": 5.652, "dielectric_dependent_pbe0_with_vibrations": 5.112}, "cations": {"Y": {"anions_around": 7.0, "median_bond_angstrom": 2.316}, "Zr": {"anions_around": 6.548, "median_bond_angstrom": 2.124}}, "largest_force_left_ev_angstrom": 0.055, "structure_from_learned_potential": {"lattice_angstrom": [[11.029, 0.0, 0.0], [0.0, 11.029, 0.0], [0.0, 0.0, 11.029]], "sites_fractional": [["O", 0.2939, 0.473, 0.4021], ["Zr", 0.6215, 0.8656, 0.3233], ["Zr", 0.884, 0.3665, 0.4262], ["Zr", 0.9007, 0.6328, 0.2806], ["O", 0.7052, 0.2984, 0.7617], ["O", 0.1511, 0.4247, 0.588], ["O", 0.2982, 0.78, 0.8275], ["Zr", 0.9992, 0.1136, 0.2019], ["Zr", 0.8885, 0.2561, 0.7744], ["Zr", 0.766, 0.9529, 0.768], ["O", 0.0069, 0.3937, 0.7528], ["O", 0.2064, 0.0002, 0.8612], ["Zr", 0.3925, 0.0417, 0.4779], ["Zr", 0.2883, 0.1101, 0.2028], ["O", 0.9794, 0.5085, 0.1393], ["O", 0.5661, 0.4564, 0.6596], ["O", 0.7788, 0.7871, 0.6281], ["O", 0.5342, 0.7329, 0.6967], ["Zr", 0.8616, 0.3726, 0.1207], ["O", 0.1124, 0.7931, 0.9557], ["Zr", 0.6292, 0.7645, 0.0488], ["Y", 0.1368, 0.8549, 0.3025], ["O", 0.2315, 0.1377, 0.5724], ["O", 0.8624, 0.2377, 0.575], ["O", 0.5331, 0.6317, 0.4829], ["O", 0.991, 0.0135, 0.3608], ["O", 0.0017, 0.5038, 0.3856], ["Zr", 0.3547, 0.4056, 0.0234], ["O", 0.7901, 0.4689, 0.2831], ["Zr", 0.0309, 0.0957, 0.5479], ["O", 0.6582, 0.9188, 0.1525], ["O", 0.5294, 0.1845, 0.5297], ["Zr", 0.4945, 0.1474, 0.9792], ["O", 0.5364, 0.7097, 0.2328], ["O", 0.5353, 0.4198, 0.3479], ["O", 0.6289, 0.1736, 0.1202], ["O", 0.6849, 0.4214, 0.081], ["Zr", 0.3994, 0.7615, 0.5615], ["O", 0.6006, 0.614, 0.9312], ["O", 0.7503, 0.8533, 0.9373], ["O", 0.7092, 0.2444, 0.3805], ["O", 0.1538, 0.9849, 0.1442], ["Zr", 0.9507, 0.5608, 0.7979], ["O", 0.4994, 0.8808, 0.4607], ["O", 0.649, 0.0709, 0.6819], ["O", 0.6186, 0.0385, 0.9177], ["Y", 0.1335, 0.6016, 0.4996], ["O", 0.8858, 0.1939, 0.0684], ["O", 0.7449, 0.9728, 0.4122], ["Y", 0.1249, 0.8443, 0.741], ["O", 0.2756, 0.993, 0.3496], ["O", 0.3574, 0.215, 0.3637], ["Zr", 0.675, 0.4427, 0.8905], ["O", 0.373, 0.0282, 0.0522], ["O", 0.3229, 0.9176, 0.6064], ["O", 0.0528, 0.6571, 0.679], ["O", 0.0477, 0.153, 0.7242], ["O", 0.1267, 0.5427, 0.8876], ["O", 0.2445, 0.7447, 0.1421], ["Zr", 0.2777, 0.8743, 0.9967], ["O", 0.9035, 0.9697, 0.1089], ["O", 0.4048, 0.2517, 0.1241], ["O", 0.5203, 0.0533, 0.3196], ["O", 0.002, 0.7427, 0.1686], ["O", 0.7663, 0.7458, 0.3732], ["Zr", 0.4434, 0.6741, 0.8405], ["Zr", 0.4521, 0.4723, 0.5148], ["Zr", 0.532, 0.2567, 0.7038], ["Zr", 0.9356, 0.8301, 0.9891], ["O", 0.8619, 0.0134, 0.6049], ["O", 0.7923, 0.5062, 0.5203], ["Zr", 0.8793, 0.8578, 0.4902], ["Zr", 0.6887, 0.6171, 0.608], ["O", 0.4543, 0.7919, 0.9917], ["Zr", 0.2351, 0.1465, 0.7681], ["O", 0.9269, 0.6502, 0.9544], ["Zr", 0.5499, 0.2291, 0.291], ["O", 0.0582, 0.2497, 0.4449], ["O", 0.3238, 0.5966, 0.6318], ["Zr", 0.626, 0.5326, 0.2198], ["O", 0.001, 0.7388, 0.4074], ["O", 0.3622, 0.3381, 0.6278], ["Zr", 0.1038, 0.6191, 0.0543], ["O", 0.4666, 0.5043, 0.1237], ["O", 0.8514, 0.3887, 0.9223], ["O", 0.5184, 0.3258, 0.9072], ["O", 0.149, 0.2166, 0.1922], ["O", 0.4216, 0.1404, 0.7951], ["O", 0.8361, 0.0955, 0.8615], ["Zr", 0.7192, 0.1194, 0.5193], ["O", 0.2719, 0.7267, 0.4104], ["O", 0.3652, 0.5115, 0.8688], ["O", 0.9425, 0.8842, 0.8125], ["Zr", 0.2258, 0.3067, 0.4694], ["Zr", 0.2196, 0.4537, 0.7542], ["Y", 0.3466, 0.614, 0.2495], ["O", 0.7489, 0.6605, 0.146], ["O", 0.916, 0.2723, 0.2693], ["O", 0.0632, 0.9127, 0.5615], ["O", 0.7673, 0.5597, 0.7665], ["O", 0.2324, 0.499, 0.1188], ["O", 0.2414, 0.3037, 0.867], ["Zr", 0.7553, 0.06, 0.0414]]}, "structure_after_r2scan": {"lattice_angstrom": [[11.2, -0.066, 0.033], [-0.066, 11.102, -0.196], [0.033, -0.196, 10.736]], "sites_fractional": [["O", 0.2983, 0.4722, 0.3855], ["Zr", 0.6329, 0.8575, 0.3314], ["Zr", 0.8836, 0.3634, 0.435], ["Zr", 0.9016, 0.6321, 0.281], ["O", 0.6976, 0.2988, 0.7593], ["O", 0.1594, 0.4268, 0.5725], ["O", 0.3008, 0.7738, 0.8096], ["Zr", 0.001, 0.1217, 0.2063], ["Zr", 0.8829, 0.2518, 0.7768], ["Zr", 0.7574, 0.9436, 0.7693], ["O", 0.0012, 0.3934, 0.7392], ["O", 0.215, 0.9954, 0.8562], ["Zr", 0.4084, 0.0429, 0.477], ["Zr", 0.2915, 0.1119, 0.2007], ["O", 0.9805, 0.5144, 0.1352], ["O", 0.5541, 0.4782, 0.6733], ["O", 0.7823, 0.7798, 0.6444], ["O", 0.5361, 0.7387, 0.6944], ["Zr", 0.8608, 0.3774, 0.121], ["O", 0.1128, 0.7981, 0.9535], ["Zr", 0.6242, 0.7583, 0.0485], ["Y", 0.138, 0.8655, 0.3058], ["O", 0.2272, 0.1427, 0.5546], ["O", 0.857, 0.2247, 0.584], ["O", 0.5319, 0.6309, 0.4745], ["O", 0.0024, 0.0263, 0.3595], ["O", 0.9937, 0.5099, 0.3909], ["Zr", 0.3596, 0.4101, 0.0211], ["O", 0.791, 0.4698, 0.2859], ["Zr", 0.0224, 0.1005, 0.5506], ["O", 0.651, 0.9167, 0.1587], ["O", 0.5471, 0.1982, 0.5453], ["Zr", 0.4882, 0.144, 0.9702], ["O", 0.5397, 0.709, 0.2274], ["O", 0.55, 0.4105, 0.359], ["O", 0.6107, 0.1707, 0.1272], ["O", 0.6852, 0.4246, 0.0838], ["Zr", 0.3988, 0.7725, 0.5676], ["O", 0.5875, 0.6056, 0.932], ["O", 0.7484, 0.8529, 0.9447], ["O", 0.7334, 0.2386, 0.3818], ["O", 0.1459, 0.011, 0.1432], ["Zr", 0.9446, 0.5612, 0.7862], ["O", 0.4883, 0.869, 0.4435], ["O", 0.6366, 0.0068, 0.6514], ["O", 0.6152, 0.0347, 0.9138], ["Y", 0.1348, 0.6023, 0.4942], ["O", 0.8698, 0.1941, 0.0769], ["O", 0.7724, 0.9525, 0.408], ["Y", 0.116, 0.8432, 0.7428], ["O", 0.3016, 0.9858, 0.336], ["O", 0.384, 0.2043, 0.3589], ["Zr", 0.6776, 0.4453, 0.8905], ["O", 0.3813, 0.0169, 0.0523], ["O", 0.3351, 0.9379, 0.6118], ["O", 0.0387, 0.664, 0.6667], ["O", 0.05, 0.1521, 0.732], ["O", 0.1193, 0.5485, 0.8744], ["O", 0.2428, 0.7603, 0.1417], ["Zr", 0.2854, 0.8683, 0.9841], ["O", 0.8975, 0.9761, 0.1156], ["O", 0.3713, 0.2461, 0.0938], ["O", 0.5747, 0.0531, 0.3688], ["O", 0.002, 0.7493, 0.1678], ["O", 0.7623, 0.7219, 0.3965], ["Zr", 0.4401, 0.6592, 0.8258], ["Zr", 0.4379, 0.4808, 0.5115], ["Zr", 0.5175, 0.2885, 0.7069], ["Zr", 0.9331, 0.8321, 0.9939], ["O", 0.8628, 0.0082, 0.6124], ["O", 0.79, 0.4944, 0.5352], ["Zr", 0.885, 0.8452, 0.5067], ["Zr", 0.6852, 0.6183, 0.6035], ["O", 0.4501, 0.7788, 0.9853], ["Zr", 0.2375, 0.1345, 0.754], ["O", 0.9278, 0.6536, 0.9492], ["Zr", 0.5711, 0.2299, 0.3097], ["O", 0.0439, 0.2607, 0.4657], ["O", 0.3294, 0.604, 0.6239], ["Zr", 0.6262, 0.5339, 0.2308], ["O", 0.0044, 0.7425, 0.4038], ["O", 0.3617, 0.3433, 0.6175], ["Zr", 0.1017, 0.6266, 0.0483], ["O", 0.4661, 0.496, 0.1413], ["O", 0.8524, 0.389, 0.9208], ["O", 0.5168, 0.3326, 0.9125], ["O", 0.1638, 0.2242, 0.2602], ["O", 0.4213, 0.149, 0.7877], ["O", 0.8241, 0.0973, 0.8605], ["Zr", 0.7161, 0.0998, 0.5193], ["O", 0.2672, 0.7332, 0.4133], ["O", 0.3528, 0.5027, 0.8587], ["O", 0.9409, 0.8879, 0.8184], ["Zr", 0.2181, 0.3002, 0.4406], ["Zr", 0.2046, 0.4372, 0.751], ["Y", 0.348, 0.6317, 0.2443], ["O", 0.748, 0.6638, 0.1486], ["O", 0.9385, 0.2911, 0.2644], ["O", 0.065, 0.9164, 0.5613], ["O", 0.7628, 0.5649, 0.7719], ["O", 0.236, 0.5165, 0.107], ["O", 0.2317, 0.2939, 0.8551], ["Zr", 0.7465, 0.0571, 0.0472]]}, "run_times": ["r²SCAN and HSE06 on the channel's crystal in our DFT code (8 atoms): 26 s on 16 vCPUs (Intel Xeon).", "melt, quench and vibrations of the glass with PET-MAD, 6 runs (103 atoms): 875 to 2,463 s each on 4 vCPUs (AMD EPYC, Intel Xeon).", "r²SCAN relaxation of the glass in our DFT code, 6 runs (103 atoms): 186 to 377 s each on 16 vCPUs (AMD EPYC).", "levels of the glass in our DFT code, once with HSE06 and twice with dielectric-dependent PBE0, 6 runs (103 atoms): 260 to 349 s each on 16 vCPUs (AMD EPYC, Intel Xeon).", "melt and quench of the insulator on the channel with PET-MAD, 10 runs (216 atoms): 528 to 1,448 s each on 16 vCPUs (AMD EPYC, Intel Xeon).", "r²SCAN relaxation of the stack in our DFT code, 10 runs (216 atoms): 92 to 184 s each on 16 vCPUs (AMD EPYC, Intel Xeon)."]}